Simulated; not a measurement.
{"formula": "Ne", "space_group": "Fm-3m", "property": "band gap", "method": {"name": "HSE06, without phonons or spin–orbit coupling, but for the values that name the coupling", "program": "dft", "known_error": "In our tests on crystals of molecules or rare-gas atoms, HSE06's gap was 2 to 4.6 eV narrower than our G₀W₀'s and 3.8 narrower than one measured band gap, though 0.3 above one edge of absorption."}, "caution": "The crystal's structure or ground state is in some doubt; see the notes after the results.", "values": {"band_gap_eV": 14.92, "gap_type": "direct", "valence_top_at": "Γ", "conduction_bottom_at": "Γ", "least_direct_gap_eV": 14.92, "band_gap_with_spin_orbit_eV": 14.88}, "structure": {"cell": {"a": 4.025}, "sites": [["Ne", "4a", 0, 0, 0]], "relaxed_in": "r²SCAN+rVV10", "starting_structure": "a measured one from the Crystallography Open Database"}, "measured": ["The measured band gap is 21.58 eV, at an unstated temperature, by optical transmission, on a film, taken here to be of the form with space group Fm-3m (quoted by Galamić-Mulaomerović and Patterson, arXiv:cond-mat/0412584, 2004).", "A measured gap includes the effects of vibrations and of spin–orbit coupling, which usually narrow it, and an optical one is lower again by the exciton's binding. Where the gap is indirect, a value that isn't said to be direct or indirect may be the lowest direct gap."], "ground_state": {"method": "r²SCAN+rVV10", "program": "dft", "energy_above_hull_meV_per_atom": 0, "band_gap_eV": 13.26, "magnetic_order": "none"}, "notes_on_the_results": {"notes": ["The gap with spin–orbit coupling is HSE06's, less the 0.04 eV that the coupling takes from the gap in r²SCAN on this structure.", "The remaining notes are on the crystal's structure and ground state.", "Its volume ends 26% smaller and its cell's a ends 10% shorter than in the measured structure from which it began. The calculation leaves out thermal and zero-point expansion."]}, "run_times": {"this_property": ["HSE06 single point with band energies (1 atom, 7×7×7 k-mesh, bands at 3 k-points): 6 s on 16 vCPUs (AMD EPYC).", "r²SCAN single point, 2 runs (1 atom): 4 s (8×8×8 k-mesh) and 4 s (13×13×13 k-mesh) on 4 vCPUs (AMD EPYC).", "r²SCAN single point with band energies, 2 runs (1 atom, 8×8×8 k-mesh): 4 s (bands at 132 k-points) and 5 s (bands at 2 k-points) on 4 vCPUs (AMD EPYC).", "r²SCAN+SOC single point with band energies (1 atom, 8×8×8 k-mesh, with a search for the band edges over many further k-points): 4 s on 4 vCPUs (AMD EPYC).", "Together these used 3.0 vCPU-minutes.", "Of these, the runs added for a study of the band edges with spin–orbit coupling (methods run: r²SCAN, r²SCAN+SOC) used 84 vCPU-seconds.", "A calculation may also rest on runs that weren't added for it."]}}